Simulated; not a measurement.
{"formula": "Eu4As2O", "space_group": "I4/mmm", "property": "band gap", "method": {"name": "HSE06, without phonons or spin–orbit coupling", "program": "dft", "known_error": "In our tests HSE06 and r²SCAN disagreed on which magnets are half-metals, as on Co₂MnSi and Co₂FeSi, and we have no test of one spin's gap against measurement."}, "notes": ["HSE06 exaggerates a metal's splitting of the spins, and can make a half-metal of one that really has no such gap, or no moments.", "The calculation keeps the crystal's symmetry, so it could miss a gap that needs orbitals or charges to order, or atoms to pair.", "The remaining notes are on the crystal's structure and ground state.", "r²SCAN can make the volume of a compound of divalent Eu 5% too small."], "caution": "The crystal's structure or ground state is in some doubt; see the notes after the results.", "structure": {"cell": {"a": 4.71, "c": 15.83}, "sites": [["Eu", "4c", 0, 0.5, 0], ["Eu", "4e", 0, 0, 0.1725], ["As", "4e", 0, 0, 0.3647], ["O", "2a", 0, 0, 0]], "relaxed_in": "r²SCAN+rVV10", "starting_structure": "a measured one from the Crystallography Open Database"}, "values": {"band_gap_eV": 0.0, "gap_of_one_spin_eV": 1.78}, "ground_state": {"method": "r²SCAN+rVV10", "program": "dft", "energy_above_hull_meV_per_atom": 3, "band_gap_eV": 0.0, "magnetic_order": "ferromagnetic"}, "notes_on_the_results": {"notes": ["The valence and conduction bands overlap, by at least 0.08 eV.", "It is a half-metal in HSE06: the minority spin has a gap of 1.78 eV, with the Fermi level about 1.2 eV above the gap's lower edge.", "In r²SCAN+rVV10 it isn't a half-metal.", "The remaining notes are on the crystal's structure and ground state.", "Its volume ends 6% smaller than in the measured structure from which it began, which is beyond the usual error.", "r²SCAN puts europium's filled 4f states too high, which often closes a gap, and then makes its magnetic order unreliable. In that functional the crystal's electrons nearly fill whole bands, so the real one may well be a semiconductor.", "r²SCAN+rVV10 can choose the wrong magnetic order in a metal."]}, "run_times": {"this_property": ["HSE06 single point with band energies, 2 runs (7 atoms, 147 k-points, bands at 8 k-points, spin-polarised): 6.3 to 7.0 min each on 16 vCPUs (AMD EPYC).", "PBEsol+U single point, 2 runs (7 atoms, 3×3×3 k-mesh, spin-polarised): 7 to 8 s each on 4 vCPUs (AMD EPYC).", "PBEsol+U search for the lowest filling of the orbitals (7 atoms, 3×3×3 k-mesh, spin-polarised, light settings): 12 s on 4 vCPUs (AMD EPYC).", "Together these used 3.6 vCPU-hours."]}}